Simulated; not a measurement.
{"property": "core-level binding energies and their shifts (XPS)", "surface": "Si₀.₅Ge₀.₅(100), with OH on each dimer's Si and H on its Ge, on alternate sides of the row", "species": "O (oxygen atom), adsorbed whole. It is bonded to 2 Si of the surface. Within the slab 1 Si–Si bond opened.", "structure_from": "r²SCAN+rVV10 in our DFT code relaxed it, after a search with a learned potential. It's the lowest structure found in which the adsorbate stays whole, and its reactions, which may lead lower, weren't searched for. In that functional it lies at -6.74 eV from the clean slab and the free adsorbate.", "series": ["Core levels after adsorption of single atoms on Si₀.₅Ge₀.₅(100), with OH on each dimer's Si and H on its Ge, on alternate sides of the row, changing the element", "Core levels after adsorption of OHx on Si₀.₅Ge₀.₅(100), with OH on each dimer's Si and H on its Ge, on alternate sides of the row, changing the number of H", "Core levels after adsorption of O on Si₀.₅Ge₀.₅(100), changing how the surface is ended"], "slab": "The slab was cut from the bulk crystal, with 7 atomic layers and an H-capped back. The lowest 2 layers and their H are held. The best arrangements from annealing with the learned potential PET-MAD-S were at most 0.01 eV lower in DFT. Here its cell has 28 Si, 28 Ge, 24 H and 5 O in all, on 1.22 nm², which makes 0.82 of the added species per nm². The alloy is one random arrangement, with each layer half Ge and every dimer Si–Ge, whereas Ge gathers at a real face.", "definition": "A binding energy is the energy that takes one electron out of that atom's core shell, with the other electrons relaxed and the nuclei held, as in the main line of an X-ray photoelectron spectrum (XPS). It counts from the clean face's vacuum level, with the substrate's own lines held where they are on the clean face, as spectra are aligned in practice. A measured spectrum counts from the sample's Fermi level, and so lies several eV lower, so it's the distances between the lines here, the substrate's included, that compare with one. A shift is this line less the other, so that a positive one is a higher binding energy. Its initial-state part is the change in the depth of the shell's Kohn–Sham level without a hole, and its final-state part is the rest, which is negative where the hole is better screened. Satellites, multiplets and vibrations are left out.", "method": "Plane-wave PAW DFT in VASP 6.6.1, in r²SCAN, HSE06 and PBEsol, all on that one structure, with a cutoff of 450 eV, real-space projectors, Gaussian smearing of 0.05 eV, a shifted 2×2 mesh, and the Coulomb kernel cut off across the vacuum. The PAW files are Si_GW, Ge_d, H and O. Each energy is the difference of two self-consistent total energies, with and without the hole (ΔSCF). The hole is spherical and has no spin, and the rest of the core is frozen. The runs have no spin. The electron leaves the slab. Our own classical correction turns the thin slab, with a hole in every cell, into a thick solid with one hole. It treats the hole as a charge in a layered dielectric (after Komsa and Pasquarello, Phys. Rev. Lett. 110, 095505, 2013), whose permittivity is the slab's own answer to a field in r²SCAN. With a hole the bands' fillings are held, with few or no empty bands, so VASP's warnings of too few bands and of their order are expected. The energy is minimised until a step gains under 3 meV, or for at most 16 steps (twice, if those still gain over 30), in PBEsol from the ground state's orbitals, and then in each other functional from the last one's. That aims at the state which grows out of the ground state, though where the hole pulls an empty level down, electrons can drift into it. Ge's 3d shell is in the valence, so a hole in its 3p shell stands in for one in 3d. HSE06 took one point of that mesh, plus r²SCAN's change from there to the whole mesh. Charges are Bader's, from critic2, and count the hole's own. They're only a rough guide to a shift, since a hole makes its atom's basin swell, and the border between two atoms of one element moves easily. So a species' gain of Bader electrons overstates what the hole draws from the slab, most of all where its atom is bonded to the surface. A bond here is a distance within about 0.4 Å of the sum of two covalent radii.", "scale": "The calculation gives only differences, so each functional is made to match one measured line of each element, which no shift depends on: O 1s at 539.9 eV in H2O gas (as given by Ozaki et al., 2016); Si 2p3/2 at 107.1 eV in SiH4 gas (our estimate from the 107.3 eV that Ozaki et al., 2016 give for Si 2p, which we take for the doublet's centre); Ge 3d5/2 at 36.85 eV in GeH4 gas (our estimate from the unresolved doublet's 36.9 eV in Perry and Jolly, 1973, on a later calibration).", "known_errors": "Our lab check was on bare and ended faces of Si, Ge, diamond and SiC, small organic molecules on Si and Ge, and bare III–V faces. r²SCAN missed 31 measured shifts between two lines of one element in one sample by 0.12 eV on average, or 25% of their mean size (HSE06 by 0.12 eV and PBEsol by 0.14 eV), and by 0.6 at most, and had the right sign in 24 of the 25 of 0.2 eV or more. It missed 6 distances between lines of unlike elements by 0.17 eV on average, or 0.06% (HSE06 by 0.16 eV and PBEsol by 0.24 eV), and by 0.3 at most. In a change of those from one species or surface to another it missed by 0.23 eV, or 25% of the changes' mean size. That met our own marks. On the molecules by which we chose the PAW files, r²SCAN's shifts differed on average from those of all-electron PySCF, whose whole core relaxes, by 0.03 eV for O (2%; 8 molecules; 0.05 eV in the final-state part alone), 0.18 eV for Si (7%; 6 molecules; 0.11 eV in the final-state part alone) and 0.04 eV for Ge (1%; 5 molecules; 0.10 eV in the final-state part alone). In tests on a few insulators and semiconductors, a line moved by 0.03 eV on average and 0.16 at most with the holes twice as far apart, at the same coverage (21 holes, in PBEsol); by 0.03 eV on average and 0.10 at most with a thicker slab (9 holes, in PBEsol); by 0.01 eV on average and 0.08 at most with a finer k-mesh (15 holes, in PBEsol); by 0.03 eV on average and 0.13 at most with a cutoff of 600 eV and exact projectors (9 holes, in r²SCAN). Between our thin slabs of one compound, the distance of the substrate's own lines from each other varies by up to about 0.4 eV (0.7 in SrTiO₃). No shift of a surface species from a free molecule was checked against measurements, and such a one also has the error of the face's vacuum level. The lines are for this coverage, and include the field of the species in the other cells. In three PBEsol tests outside metals, a quarter of the coverage moved a line by 0.14 to 0.37 eV, or 14 to 27% of the species' change to the vacuum level. A line also depends on its structure: bonds 0.02 Å shorter moved one molecule's Hf 4f by 0.22 eV.", "substrate": {"about": "Its own lines are of a hole on one atom near the clean slab's middle, which is only 6 Å under its outermost atoms, moved by their initial-state shifts to the mean of that element's atoms there.", "binding_energy_eV": {"Si 2p3/2": {"r²SCAN": 103.64, "HSE06": 103.74, "PBEsol": 103.76}, "Ge 3d5/2": {"r²SCAN": 33.32, "HSE06": 33.42, "PBEsol": 33.37}}, "standard_deviation_of_those_atoms'_levels_in_r²SCAN_eV": {"Si": 0.15, "Ge": 0.1}, "electronic_permittivity_in_the_slab's_middle_in_r²SCAN": 12.2, "change_of_the_vacuum_level_from_the_clean_face's_in_r²SCAN_eV": -0.08}, "lines": [{"line": "O 1s", "atom": "O1", "which_is": "O, bonded to 2 Si of the surface", "atoms_like_it_with_itself": 1, "bond_lengths_ang": {"surface Si": [1.63, 1.66]}, "height_over_the_clean_face's_outermost_heavy_atom_ang": -1.6, "binding_energy_eV": {"r²SCAN": 535.61, "HSE06": 535.55, "PBEsol": 535.63}, "shifts": [{"from": "free H2O's O bonded to 2 H", "eV": {"r²SCAN": -4.29, "HSE06": -4.35, "PBEsol": -4.27}, "initial-state_part_in_r²SCAN_eV": 0.0, "final-state_part_in_r²SCAN_eV": -4.29}], "in_r²SCAN": {"bader_charge_without_and_with_the_hole_e": [-1.65, -0.97], "species'_gain_of_bader_electrons_with_the_hole": 0.33, "correction_for_the_hole's_images_already_included_eV": 2.29}}, {"line": "Si 2p3/2", "atom": "Si2", "which_is": "surface Si bonded to 2 Si and Ge, and to O of the species", "atoms_like_it_with_itself": 1, "bond_lengths_ang": {"Si": [2.37, 2.38], "Ge": [2.37], "species O": [1.66]}, "height_over_the_clean_face's_outermost_heavy_atom_ang": -2.8, "binding_energy_eV": {"r²SCAN": 104.49, "HSE06": 104.58, "PBEsol": 104.53}, "shifts": [{"from": "the substrate's own line", "eV": {"r²SCAN": 0.85, "HSE06": 0.84, "PBEsol": 0.76}, "initial-state_part_in_r²SCAN_eV": 0.48, "final-state_part_in_r²SCAN_eV": 0.37}], "in_r²SCAN": {"bader_charge_without_and_with_the_hole_e": [1.0, -0.05], "correction_for_the_hole's_images_already_included_eV": 2.21}}, {"line": "Si 2p3/2", "atom": "Si3", "which_is": "surface Si bonded to O and 2 Ge, and to O of the species", "atoms_like_it_with_itself": 1, "bond_lengths_ang": {"O": [1.64], "Ge": [2.37, 2.44], "species O": [1.63]}, "height_over_the_clean_face's_outermost_heavy_atom_ang": -1.2, "binding_energy_eV": {"r²SCAN": 105.29, "HSE06": 105.35, "PBEsol": 105.24}, "shifts": [{"from": "the substrate's own line", "eV": {"r²SCAN": 1.65, "HSE06": 1.61, "PBEsol": 1.48}, "initial-state_part_in_r²SCAN_eV": 0.87, "final-state_part_in_r²SCAN_eV": 0.78}], "in_r²SCAN": {"bader_charge_without_and_with_the_hole_e": [1.9, 1.42], "correction_for_the_hole's_images_already_included_eV": 2.32}}], "agreement_of_the_functionals": {"shifts_whose_sign_they_agree_on": 3, "shifts_whose_sign_they_disagree_on": 0, "their_mean_span": "0.12 eV, or 5% of the shifts' mean size"}, "clean_face's_top_atoms'_binding_energies_in_r²SCAN_eV": ["O bonded to H and Si, 0.0 Å deep: 536.54", "Si bonded to O and 3 Ge, 1.5 Å deep: 104.56", "Si bonded to O, Si and 2 Ge, 1.6 Å deep: 104.53", "Si bonded to O, 2 Si and Ge, 1.6 Å deep: 104.51"], "structure": {"about": "In Å, with z along the outward normal. The atoms with lines are numbered, and the rest of the species and the slab's nearest atoms follow.", "cell_ang": [[11.067, 0.0, 0.0], [0.0, 11.067, 0.0], [0.0, 0.0, 22.0]], "atoms": ["O1 0.00 0.00 0.00", "Si2 0.83 0.77 -1.21", "Si3 -0.36 -1.55 0.36", "O -0.93 -1.64 1.90", "H -0.33 -1.40 2.61", "Si -0.67 2.10 -2.47", "Ge -2.06 -2.26 -1.12", "Ge 2.66 1.63 0.03", "Si 2.01 -0.70 -2.67", "Ge 1.57 -3.03 0.12", "H 2.18 2.00 1.45", "H 2.05 -3.49 1.51"]}, "run_times": ["the ground state of a slab in VASP, in PBEsol and then r²SCAN, with its answer to a field (85 atoms): 743 s on 16 vCPUs (AMD EPYC).", "the ground state of a slab in VASP, in PBEsol and then r²SCAN and then HSE06 (85 atoms): 1,066 s on 16 vCPUs (Intel Xeon).", "a core hole of a slab in VASP, in PBEsol and then r²SCAN, 3 runs (85 atoms): 394 to 410 s each on 16 vCPUs (Intel Xeon).", "a core hole of a slab in VASP, in PBEsol and then r²SCAN and then HSE06, 3 runs (85 atoms): 751 to 902 s each on 16 vCPUs (AMD EPYC)."]}